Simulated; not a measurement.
{"formula": "Y8Ru", "space_group": "P-62m", "property": "a calculation that gave no result", "of": {"calculation": "magnetocrystalline anisotropy", "settings": {"functional": "r2SCAN", "self-consistent": false}}, "method": {"name": "magnetocrystalline anisotropy, for the crystal as relaxed in r²SCAN", "program": "dft"}, "caution": "The crystal's structure or ground state is in some doubt; see the notes after the results.", "structure": {"cell": {"a": 9.157, "c": 3.735}, "sites": [["Y", "2c", "1/3", "2/3", 0], ["Y", "3f", 0.2363, 0, 0], ["Y", "3g", 0.6168, 0, 0.5], ["Ru", "1b", 0, 0, 0.5]], "relaxed_in": "r²SCAN", "starting_structure": "a calculated one from the Open Quantum Materials Database"}, "ground_state": {"method": "r²SCAN", "program": "dft", "energy_above_hull_meV_per_atom": 72, "magnetic_order": "antiferromagnetic"}, "notes_on_the_results": {"notes": ["The anisotropy is not settled, since the spins' response to spin–orbit coupling could not be solved.", "The remaining notes are on the crystal's structure and ground state.", "DFT often gives a metal weak moments that the real one lacks, so this one's may not be real.", "In its magnetic order, a distortion strains the crystal by up to 0.4% and shifts atoms by up to 0.07 Å, which is averaged out in the structure that is given."]}, "run_times": {"this_calculation": ["r²SCAN single point with force-theorem magnetic anisotropy, stopped by an error (18 atoms, 80 k-points, spin-polarised): 16 min on 16 vCPUs (Intel Xeon)."]}}